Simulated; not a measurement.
{"formula": "Bi2O3", "space_group": "P31c", "property": "surface energy and band edges", "of": {"face": "(1 0 -1 0)", "termination": "O, with O at 0.24 Å and BiO at 0.39 Å beneath it as cut"}, "method": {"name": "r²SCAN on a slab, with HSE06 for the band edges that are marked so", "program": "dft", "known_error": "In our tests on ten faces, ionisation energies were on average 0.4 eV off in HSE06 and 0.8 in r²SCAN, and up to 1.1 and 1.7 too low (MgO), and seven faces' affinities 0.3 and 0.4 eV off on average, and up to 0.9 and 1.2; the surface energy is untested."}, "notes": ["The cut breaks 12.6 Bi–O (2.12 to 2.40 Å) bonds per nm², for the two new faces together.", "The slab is bare and stoichiometric. A learned potential (PET-OMat) chose its cut and starting positions, from which r²SCAN relaxed it, with its middle held. A reconstruction may have been missed.", "The remaining notes are on the crystal's structure and ground state.", "With spin–orbit coupling a gap in r²SCAN is usually too narrow, so it needn't be nearer the real one than the gap without."], "caution": "Some of these results are doubtful; see the notes after them.", "structure": {"cell": {"a": 7.803, "c": 6.087}, "sites": [["Bi", "2b", "1/3", "2/3", 0], ["Bi", "6c", 0.1435, 0.3413, 0.4979], ["O", "6c", 0.0807, 0.4922, 0.8005], ["O", "6c", 0.116, 0.867, 0.1173]], "relaxed_in": "r²SCAN", "starting_structure": "a calculated one from the Materials Project", "slab": {"atoms": 60, "thickness_A": 20.3, "surface_cell": {"a": 6.09, "b": 7.8, "gamma": 90.0}}}, "values": {"surface_energy_J_per_m2": 0.48, "ionisation_energy_eV": 5.17, "electron_affinity_eV": 3.06, "ionisation_energy_hse06_eV": 5.56, "electron_affinity_hse06_eV": 2.93, "gap_at_face_eV": 2.11, "tensile_surface_stress_averaged_over_directions_N_per_m": 0.2, "outer_atoms_move_out_from_slab_middle_A": {"O": -0.34}}, "ground_state": {"method": "r²SCAN", "program": "dft", "energy_above_hull_meV_per_atom": 35, "magnetic_order": "none"}, "notes_on_the_results": {"notes": ["Relaxing moves O atoms by up to 1.5 Å, so the values are of a face that has rearranged, and may no longer end as it was cut.", "The values leave out spin–orbit coupling, which takes the crystal's gap from 2.11 to 1.99 eV, and can move both band edges.", "Another cut of this face gives 0.41 J/m².", "The remaining notes are on the crystal's structure and ground state.", "The crystal lies 35 meV per atom above another structure of this formula, a measured one (COD 1526458) in space group P2_1/c.", "Without spin–orbit coupling, a wide gap in r²SCAN of an oxide of Bi is typically within about 10% of the measured edge of absorption."]}, "run_times": {"this_property": ["The learned potential PET-OMat, first guess at the structure, which DFT may not use (20 atoms): 9 s on 4 vCPUs (Intel Xeon).", "The learned potential PET-OMat, screening and relaxations of candidate slabs, 5 runs (at most 128 atoms): from 1.9 min to 6.3 min (both of those: 1 face) on 16 vCPUs (AMD EPYC), summing to 21 min.", "r²SCAN relaxation in a fixed cell, 4 runs (9 k-points, cell with vacuum): from 22 s (40 atoms, 6 steps) to 56 s (60 atoms, 9 steps) on 16 vCPUs (AMD EPYC), summing to 2.8 min.", "r²SCAN single point, 18 runs: from 21 s (40 atoms, 12 k-points, cell with vacuum) to 9.1 min (120 atoms, 36 k-points, cell with vacuum) on 16 vCPUs (AMD EPYC), summing to 37 min.", "r²SCAN single point, 7 runs: from 14 s (20 atoms, 36 k-points) to 27 s (20 atoms, 48 k-points) on 4 vCPUs (AMD EPYC), summing to 2.6 min.", "r²SCAN single point with band energies, 2 runs (60 atoms, 12 k-points, bands at 20 k-points, cell with vacuum): 72 to 79 s each on 16 vCPUs (AMD EPYC).", "r²SCAN single point with band energies (20 atoms, 36 k-points, bands at 1 k-point): 13 s on 4 vCPUs (AMD EPYC).", "HSE06 single point with band energies (20 atoms, 36 k-points, bands at 1 k-point): 52 s on 16 vCPUs (AMD EPYC).", "HSE06 single point, 2 runs (40 atoms, 4 k-points, cell with vacuum): 42 to 49 s each on 16 vCPUs (AMD EPYC).", "Together these used 18 vCPU-hours.", "These runs were for 7 cuts of its faces together."]}}